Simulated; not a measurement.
{"formula": "FeNi4Ir", "space_group": "Cmmm", "property": "magnetic moments under pressure", "method": {"name": "r²SCAN, from cells of slightly less and more volume with the shape and atoms relaxed, at 0 K", "program": "dft", "known_error": "In our tests of r²SCAN on three strongly magnetic metals, the net moment's fall with pressure was within 12% of the measured one in two of them, but three times too small in YFe₂, and in 29 crystals whose d ln m/d ln V was 1 or more, another meta-GGA found no magnetic order in half, and typically differed by a factor of two in the rest."}, "notes": ["The values leave out spin–orbit coupling.", "The remaining notes are on the crystal's structure and ground state.", "r²SCAN puts the magnetic metals Cr, Fe and Co too low in energy beside many of their compounds, so one that has been made can seem unstable, most of all where that element is among its competing phases.", "r²SCAN can give a metal moments that are too large, or that the real one lacks, and can choose the wrong order."], "values": {"log_moment_slope_with_log_volume": 0.53, "hydrostatic_bulk_modulus_GPa": 230}, "structure": {"cell": {"a": 3.593, "b": 10.696, "c": 3.593}, "sites": [["Fe", "2a", 0, 0, 0], ["Ni", "4i", 0, 0.3299, 0], ["Ni", "4j", 0, 0.1707, 0.5], ["Ir", "2c", 0.5, 0, 0.5]], "relaxed_in": "r²SCAN", "starting_structure": "a calculated one from the Alexandria database"}, "ground_state": {"method": "r²SCAN", "program": "dft", "energy_above_hull_meV_per_atom": 27, "magnetic_order": "ferromagnetic"}, "notes_on_the_results": {"notes": ["With 2% less and more volume (steps of 0.02 in ln V), and the shape and atoms relaxed, in the same magnetic order, the pressure changes by +4.83 and −4.36 GPa, which is a bulk modulus of 230 GPa. Each 1% of volume changes a by 0.34%, b by 0.34% and c by 0.33%.", "The integral of the spin density's size, which is 1.29 μB per atom, changes by −1.06% when squeezed and by +1.07% when stretched, so d ln m/d ln V is 0.53. The net moment changes by −0.051 and +0.053 μB per formula unit."]}, "run_times": {"this_property": ["r²SCAN relaxation in a fixed cell, 6 runs (6 atoms, 1,344 k-points, spin-polarised): from 13 s (1 step) to 39 s (3 steps) on 16 vCPUs, summing to 2.3 min."]}}